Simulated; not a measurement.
{"formula": "Y6S5", "space_group": "C2/m", "property": "phonon-limited electrical resistivity", "method": {"name": "Harmonic phonons and their coupling to the electrons by linear response in r²SCAN, without spin–orbit coupling, and then the Boltzmann equation, whose result our own script scales to the converged plasma energy", "program": "dft", "known_error": "In our tests it gave 0.35 to 1.6 times the measured resistivities of 37 compounds, and typically 0.85 times."}, "notes": ["The mesh of phonons stands for a supercell 12 Å wide. The electrons' smearing of 0.4 eV, with which the phonons were calculated, can hide a weak charge-density wave. For the sums over the Fermi surface, the phonons and their coupling were interpolated onto a much denser mesh.", "The resistivity that is given without an axis is the inverse of the conductivity's mean over directions, the mean free path is a mean too, and the plasma energy a root mean square.", "The mean free path isn't scaled to the converged plasma energy, and its convergence with the mesh for the Fermi surface wasn't checked. With an eighth of the points on the mesh for the Fermi surface, the resistivity comes out within 1%, and the wire's differs by under 1%. The full mesh's density of states is within 3% of the converged one. The phonons' own mesh wasn't refined. At q = (0, 1, 0), q = (0, 1, 0.5), q = (0.5, 0.5, 0) and q = (0.5, 0.5, −0.5) in the reciprocal axes of the cell that is given, where a distortion would double the primitive cell, the phonons are merely interpolated, so an instability there could be missed.", "In our tests on 20 superconductors, λ in r²SCAN was typically 1.5 times the value inferred from experiment."], "structure": {"cell": {"a": 6.728, "b": 11.633, "c": 6.728, "beta": 109.52}, "sites": [["Y", "4i", 0.2487, 0, 0.7541], ["Y", "8j", 0.2496, 0.1679, 0.2501], ["S", "2a", 0, 0, 0], ["S", "4g", 0, 0.3315, 0], ["S", "4h", 0, 0.1657, 0.5]], "relaxed_in": "r²SCAN", "starting_structure": "a calculated one from the Alexandria database"}, "values": {"resistivity_300K_microohm_cm": 58, "principal_resistivity_300K_microohm_cm": [50, 61, 66], "directions_of_principal_resistivity": ["at 9° to a", "along b", "at 29° to c"], "resistivity_rise_300K_percent_per_K": 0.37, "resistivity_77K_microohm_cm": 9.2, "resistivity_of_8nm_wire_along_best_of_three_axes_300K_microohm_cm": 75, "current_weighted_mean_free_path_300K_nm": 5.0, "drude_lifetime_300K_fs": 11, "electronic_thermal_conductivity_by_wiedemann_franz_300K_W_per_m_K": 13, "plasma_energy_eV": 2.8, "principal_plasma_energy_eV": [2.6, 2.8, 3.0], "directions_of_principal_plasma_energy": ["at 32° to c", "along b", "at 12° to a"], "root_mean_square_fermi_speed_1e6_m_per_s": 0.4, "states_of_both_spins_at_fermi_level_per_eV_per_atom": 0.42, "electron_phonon_coupling_lambda": 0.39, "transport_electron_phonon_coupling": 0.4, "phonon_energy_below_which_half_of_the_transport_coupling_lies_meV": 15, "phonon_energy_below_which_half_of_the_resistivity_at_77K_lies_meV": 14}, "ground_state": {"method": "r²SCAN", "program": "dft", "energy_above_hull_meV_per_atom": 0, "magnetic_order": "none"}, "notes_on_the_results": {"notes": ["In μΩ cm, the resistivity is 1207 times the transport coupling, λ_tr, over the square of the plasma energy in eV, times 0.95 for how fully 300 K excites the phonons, and times 1.00 for the rest: the current favours the states that scatter least, and the bands change within kT of the Fermi level. The rise with temperature and the value at 77 K are by Ziman's formula, which at 77 K lay 10 to 80% above the full Boltzmann equation in our tests.", "The wire is a square one along a, the best of three directions at right angles, whose walls scatter every electron diffusely. Wires in other directions may differ: in our two tests on cubic metals, they gave up to 7% more in NiAl, and about twice as much in ReO₃."]}, "run_times": {"this_property": ["r²SCAN single point (11 atoms, 36 k-points): 4 s on 4 vCPUs (AMD EPYC).", "r²SCAN single point (11 atoms, 448 k-points): 12 s on 16 vCPUs (Intel Xeon).", "r²SCAN relaxation (11 atoms, 180 k-points, 4 steps): 10 s on 16 vCPUs (Intel Xeon).", "r²SCAN DFPT electron–phonon coupling with its ground state, Boltzmann resistivity and Eliashberg equations (11 atoms, 162 k-points, 6-point q-mesh, 3,072-point fine k- and q-mesh): 46 min on 60 vCPUs (Intel Xeon).", "Together these used 46 vCPU-hours."]}}